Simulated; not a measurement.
{"fragment": "Si2", "formula": "Si2", "face": "Al₃Ta(110)", "about": "Part of a survey of atoms and small clusters of C, B, Si and P, some with N or O, which a precursor or co-reactant might leave in the thermal atomic layer deposition of Al3Ta on itself. The slab was cut from the crystal at rev-vdW-DF2's lattice (a = 3.846, c = 8.550 Å), and is 8.1 Å thick, with its lowest 57% of atoms held and Al outermost. In rev-vdW-DF2 it had the lowest surface energy of 23 endings of 9 low-index faces that aren't polar, each in its smallest cell, at chemical potentials midway between those of the film's equilibria with its two neighbouring solids. In rev-vdW-DF2's tests of this slab with Cl, CO and an adatom, a finer k-mesh than the energies' moved an energy of adsorption by up to 0.01 eV (0.7%), a wider cell (where the site was the same) by 0.01 eV (0.6%), and more held layers by 0.04 eV (2.3%), where the percentages are of those energies' mean size.", "method": "Plane-wave PAW DFT. rev-vdW-DF2 made the structures and vibrations, from starts that learned potentials proposed, and r²SCAN+rVV10, optB88-vdW and RPBE are single points on those structures. optB88-vdW is close kin to rev-vdW-DF2, so their agreement shows little, and RPBE has no dispersion, so it binds large fragments too weakly. A star marks what is adsorbed. Each fragment is alone in its cell on a clean face, where a film that grows is crowded and rough. Energies are electronic, with no zero-point energy unless they say so. The slab is Al66Ta18, with its lowest 48 atoms held, in a cell of 1.40 nm² by 22.5 Å, with a dipole correction. Its k-mesh is 2×2 shifted for structures and 3×3 for energies, which are extrapolated from a Gaussian smearing of 0.2 eV. Each energy had a search for lower electronic states. rev-vdW-DF2's also tested for a magnet, and the other methods have spin only where it found one. Free molecules and solids were relaxed in rev-vdW-DF2 too, in cells and meshes of their own, and each method has one cutoff for them and the slab. Atoms count as bonded within 1.22 times the sum of their covalent radii plus 0.1 Å, and hollows of different stacking aren't told apart. Wavenumbers are with the slab held still, so by the reduced mass the stretch of a bond to one of its atoms is too low, by up to about half where that atom is much the lighter.", "search": "The learned potential PET-MAD relaxed 40 starts, which were made by docking it at random sites. It then tried 16 changes to the lowest. Another learned potential relaxed 48 more starts. DFT relaxed 5 of the proposed structures.", "known_errors": ["Against 9 binding energies of H, O and small molecules on Ru, Rh and Ir, derived from measurements, the mean absolute error was 0.33 eV (29% of the mean size) in rev-vdW-DF2, 0.49 (43%) in r²SCAN+rVV10, 0.33 (29%) in optB88-vdW and 0.29 (25%) in RPBE. In rev-vdW-DF2, all of them were too strong. RPBE's error is mostly that of NH₃ and two alkanes, which it binds too weakly or not at all. In rev-vdW-DF2, 7 differences between them of over 0.2 eV (0.61 on average) were 25% off, and 100% had the right sign. So rev-vdW-DF2 missed our pass mark (0.2 eV and 25%, with differences under 50% off and 85% right in sign). Trends between faces are barely tested. No measured case had a halogen, a precursor or a large ligand, or was on Mo or a compound.", "No measured case had B, Si, P, a bare cluster or a C–C scission, and the error in an energy of formation grows with each atom.", "A random 75 early fragments were searched again, about three times as hard and from another seed. In rev-vdW-DF2 that found a state over 0.1 eV lower (3% of a mean formation energy) in 6 of them, by at most 0.8 eV. The larger ones among them had had about 50 to 65 starts on PET-MAD, where later ones have 112."], "formation_energy_eV": {"reaction": "2 SiH4(g) → Si2* + 4 H2(g)", "rev-vdW-DF2": 0.03, "r²SCAN+rVV10": 0.27, "optB88-vdW": 0.28, "RPBE": 0.4, "range": "0.37 eV, 151% of their mean size (0.25 eV without RPBE)", "signs": "too near zero to tell"}, "formation_energy_per_atom_eV": {"rev-vdW-DF2": 0.02, "r²SCAN+rVV10": 0.14, "optB88-vdW": 0.14, "RPBE": 0.2}, "in_rev-vdW-DF2": {"bonded": "Si to 3 Al and 1 Ta (×2)", "bonds_to_the_slab_Å": {"Si1–Al(s)": [2.5, 2.51, 2.82], "Si1–Ta(s)": [2.87], "Si2–Al(s)": [2.5, 2.51, 2.82], "Si2–Ta(s)": [2.87]}, "own_bonds_Å": {"Si1–Si2": 2.37}, "bader_charge_e": -2.0, "bader_charges_e": {"Si1": -1.0, "Si2": -1.0}, "work_function_eV": {"clean": 4.01, "with_it": 4.38}, "d_band_centre_of_the_bonded_atoms_when_clean_eV": 0.47, "largest_move_of_a_slab_atom_Å": 0.17, "wavenumbers_cm-1": "71 198 206 259 260 363", "poses_and_their_eV_above_it_on_the_structures_mesh": [["Si to 3 Al and 1 Ta (×2)", 0.0], ["Si to 2 Al and 1 Ta (×2)", 0.06], ["Si to 3 Al and 1 Ta (×2)", 0.69]], "structure_Å": "Si1 0.00 0.00 1.26; Si2 -2.36 0.01 1.26; Ta(s) -1.19 0.01 -1.35; Al(s) 1.52 0.00 -1.11; Al(s) 0.20 -2.23 0.13; Al(s) 0.19 2.23 0.13; Al(s) -3.89 0.01 -1.11; Al(s) -2.57 2.24 0.14; Al(s) -2.56 -2.22 0.13"}, "run_times": ["a search for a fragment's poses with the learned potential PET-MAD (86 atoms): 93 s on 16 vCPUs (AMD EPYC).", "relaxations with a learned potential, and not DFT (86 atoms): 6 s on one shared H100.", "rev-vdW-DF2 relaxation of a slab, 6 runs (84 to 86 atoms): 35 to 140 s each on 16 vCPUs (AMD EPYC, Intel Xeon).", "rev-vdW-DF2 single point on a slab, with a search for lower electronic states, 4 runs (84 to 86 atoms): 15 to 209 s each on 16 vCPUs (AMD EPYC).", "r²SCAN+rVV10 single point on a slab, with a search for lower electronic states, 2 runs (84 to 86 atoms): 89 to 122 s each on 16 vCPUs (AMD EPYC).", "optB88-vdW single point on a slab, with a search for lower electronic states, 2 runs (84 to 86 atoms): 43 to 153 s each on 16 vCPUs (AMD EPYC, Intel Xeon).", "RPBE single point on a slab, with a search for lower electronic states, 2 runs (84 to 86 atoms): 25 to 115 s each on 16 vCPUs (AMD EPYC, Intel Xeon).", "rev-vdW-DF2 force constants of an adsorbate by finite differences in the DFT code (86 atoms): 148 s on 16 vCPUs (AMD EPYC)."]}